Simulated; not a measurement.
{"title": "Bi dissolved in Ta₂C", "series": ["Bi in conducting carbides, on a metal's site", "Bi in conducting carbides, on a non-metal's site", "Guests in Ta₂C, on the C site", "Guests in Ta₂C, on the Ta site"], "method": "Plane-wave PAW DFT in our DFT code, in a neutral periodic cell of the ideal crystal, of fixed size, at 0 K, with no zero-point energy or spin–orbit coupling. The learned potentials PET-MAD-S 1.6 and PET-OMat-S 1.0 proposed starting structures, and give none of the values. r²SCAN relaxed them with quicker settings: a 2×2×2 k-mesh, a smearing of 0.2 eV, coarser grids, larger cores for a host's late metals, and plane waves that fade out around 390 eV. r²SCAN's energies are single points at those structures, on a 6×6×6 mesh (interpolated from a coarser one) with that cutoff at 390 eV and a search for lower electronic and magnetic states, and are extrapolated from a smearing of 0.1 eV to none. PBEsol, RPBE and optB86b-vdW gave single points on the coarse mesh, with spin only where r²SCAN has moments and with those structures stretched to each one's own lattice, and take r²SCAN's correction for the mesh. Tantalum has 13 valence electrons.", "definitions": "A solution energy is that of putting one guest atom in the crystal, and is positive where that costs energy. The guest comes from rhombohedral Bi. A removed host atom goes to a reservoir at either of two limits. Each is where the host meets that pure element (body-centred cubic Ta; diamond) or, if that comes first, where the other element's vacancies cost nothing. Each method has its own limits, which are named as in r²SCAN. These are outer bounds, which ignore antisites, the host's other compounds and any that the guest would form. A relaxation volume is by how much the defect would swell the crystal at a fixed shape (which the bulk modulus also assumes), from the cell's pressure. The strain energy is roughly what that swelling would take off the solution energy, and hasn't been taken off. A route's highest saddle includes the making of any vacancy, and so is its activation energy in equilibrium, along its easiest direction. Routes and sites that aren't listed aren't compared, and may be lower.", "known_errors": "These solution energies haven't been checked against measurements. In compounds, activation energies were on average 51% off the measured ones, and 9 of 10 were too high. That misses our mark for the values. In tests, a final mesh 1.6 times as dense moved 9 solution energies by 0.03 eV on average (0.9% of their size, and 0.06 eV at most). Cells of twice the size moved 15 solution energies by 0.05 eV on average (1.4% of their size, and 0.19 eV at most). VASP in our DFT code's place moved 9 solution energies by 0.01 eV on average (0.3% of their size, and 0.03 eV at most).", "doubts": ["Some of these results are doubtful; see the notes after them."], "host": {"name": "Ta₂C", "structure": "anti-CdI₂ type", "space_group": "P-3m1 (164)", "r²SCAN lattice constants, Å": [3.11, 3.11, 4.942], "r²SCAN bulk modulus, GPa": 270, "supercell": "108 sites, at least 11.85 Å from their images", "formation energy, eV per atom": {"r²SCAN": -0.73, "PBEsol": -0.67, "RPBE": -0.66, "optB86b-vdW": -0.66}, "r²SCAN mean Bader charges, e": {"Ta": 1.0, "C": -2.01}, "r²SCAN chemical potentials, in eV from the pure elements'": {"Ta-rich": {"Ta": 0.0, "C": -2.19}, "C-rich": {"Ta": -1.1, "C": 0.0}}}, "sites": {"on the Ta site": {"solution energy, eV": {"against pure Ta": {"r²SCAN": 5.55, "PBEsol": 5.02, "RPBE": 5.29, "optB86b-vdW": 5.13}, "Ta-rich": {"r²SCAN": 5.55, "PBEsol": 5.02, "RPBE": 5.29, "optB86b-vdW": 5.13}, "C-rich": {"r²SCAN": 4.46, "PBEsol": 4.02, "RPBE": 4.3, "optB86b-vdW": 4.14}}, "agreement": "r²SCAN, PBEsol, RPBE and optB86b-vdW put its value against pure Ta from 5.02 to 5.55 eV, a spread of 10% of r²SCAN's value.", "in r²SCAN": {"guest's nearest atoms' distances, Å": {"C": [2.59, 2.59, 2.59], "Ta": [2.8, 2.8, 2.8, 3.13, 3.13, 3.13, 3.13, 3.13, 3.13]}, "guest's Bader charge, e": -0.23, "guest's Bader volume, Å³": 21.3, "guest's moment, μB": 0.0, "relaxation volume, Å³": 6.9, "those distances in the perfect crystal, Å": {"C": [2.19, 2.19, 2.19]}, "guest's distance from the site, Å": 0.45, "largest move of a host atom, Å": 0.13, "strain energy of the fixed cell, eV": 0.03, "atoms around the guest (x y z from it, Å)": "C 1.61 -0.93 1.80; C 0.00 1.86 1.80; C -1.61 -0.93 1.80; Ta 1.61 0.93 -2.10; Ta -1.61 0.93 -2.10; Ta 0.00 -1.86 -2.10; Ta 3.09 -0.01 0.49; Ta 1.56 -2.67 0.49; Ta -1.53 2.68 0.49; Ta 1.53 2.69 0.49; Ta -3.09 -0.01 0.49; Ta -1.56 -2.67 0.49; Ta 0.00 -1.78 2.98; Ta 1.54 0.89 2.98; Ta -1.54 0.89 2.98"}}, "on the C site": {"solution energy, eV": {"against pure C": {"r²SCAN": 11.39, "PBEsol": 10.74, "RPBE": 10.92, "optB86b-vdW": 10.76}, "Ta-rich": {"r²SCAN": 9.19, "PBEsol": 8.74, "RPBE": 8.93, "optB86b-vdW": 8.77}, "C-rich": {"r²SCAN": 11.39, "PBEsol": 10.74, "RPBE": 10.92, "optB86b-vdW": 10.76}}, "agreement": "r²SCAN, PBEsol, RPBE and optB86b-vdW put its value against pure C from 10.74 to 11.39 eV, a spread of 6% of r²SCAN's value.", "in r²SCAN": {"guest's nearest atoms' distances, Å": {"Ta": [2.54, 2.54, 2.54, 2.54, 2.54, 2.54], "C": [3.14, 3.14, 3.14, 3.14, 3.14, 3.14]}, "guest's Bader charge, e": -0.7, "guest's Bader volume, Å³": 19.9, "guest's moment, μB": 0.0, "relaxation volume, Å³": 24.5, "those distances in the perfect crystal, Å": {"Ta": [2.19, 2.19, 2.19, 2.19, 2.19, 2.19]}, "guest's distance from the site, Å": 0.0, "largest move of a host atom, Å": 0.35, "strain energy of the fixed cell, eV": 0.34, "atoms around the guest (x y z from it, Å)": "Ta -1.80 1.04 -1.46; Ta -1.80 -1.04 1.46; Ta 0.00 -2.08 -1.46; Ta 1.80 -1.04 1.46; Ta 0.00 2.08 1.46; Ta 1.80 1.04 -1.46; C -3.14 0.00 0.00; C -1.57 2.72 0.00; C -1.57 -2.72 0.00; C 1.57 -2.72 0.00; C 3.14 0.00 0.00; C 1.57 2.72 0.00"}}}, "compared": {"Ta-rich": {"lowest of these sites": {"r²SCAN": "Ta site", "PBEsol": "Ta site", "RPBE": "Ta site", "optB86b-vdW": "Ta site"}, "each route's highest saddle over the guest on its lowest site, eV": {"by Ta vacancies": {"r²SCAN": 7.36, "PBEsol": 7.28, "RPBE": 6.91, "optB86b-vdW": 7.09}}}, "C-rich": {"lowest of these sites": {"r²SCAN": "Ta site", "PBEsol": "Ta site", "RPBE": "Ta site", "optB86b-vdW": "Ta site"}, "each route's highest saddle over the guest on its lowest site, eV": {"by Ta vacancies": {"r²SCAN": 6.27, "PBEsol": 6.28, "RPBE": 5.92, "optB86b-vdW": 6.1}}}}, "notes_on_the_results": {"doubts": ["In r²SCAN the guest and a vacancy on the Ta sites still attract by 0.41 eV when 5.34 Å apart. If that comes from the cell's size, that site's solution, binding and activation energies are off by up to as much.", "The route by Ta vacancies has doubts, which its own record lists."]}, "run_times": ["r²SCAN relaxation of the perfect supercell, in our DFT code (108 atoms): 64 s on 16 vCPUs (AMD EPYC).", "r²SCAN single points at the full cutoff, on the fine mesh with a search for lower electronic states, and on the coarse mesh, in our DFT code (108 atoms): 641 s on 16 vCPUs (AMD EPYC).", "single points in PBEsol, RPBE, optB86b-vdW, in our DFT code (108 atoms): 114 s on 8 vCPUs (AMD EPYC).", "relaxations of a reference crystal or molecule in each functional, in our DFT code, 8 runs (1 to 8 atoms): 4 to 50 s each on 8 vCPUs (AMD EPYC, Intel Xeon 6975P-C).", "a search for single sites' forms with the learned potential PET-OMat-S 1.0, which only proposes structures, 2 runs (108 atoms): 45 to 59 s each on 4 vCPUs (AMD EPYC).", "r²SCAN relaxations of one site, in our DFT code, 2 runs (108 atoms): 90 to 98 s each on 8 vCPUs (AMD EPYC 9755).", "r²SCAN single points at the full cutoff, on the fine mesh with a search for lower electronic states, and on the coarse mesh, in our DFT code, 2 runs (108 atoms): 27 to 37 s each on one H100.", "single points in PBEsol, RPBE, optB86b-vdW, in our DFT code, 2 runs (108 atoms): 9 s each on one H100."]}